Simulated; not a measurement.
{"material": "amorphous Ge₂₅In₁₄Se₃₂Te₂₉", "family": "infrared chalcogenide glasses", "design": {"base": "Se", "second": "Ge", "second_percent": 25, "third": "Te", "third_percent": 29, "fourth": "In", "fourth_percent": 14}, "nominal_atomic_percent": {"Ge": 25.0, "In": 14.0, "Se": 32.0, "Te": 29.0}, "method": "A learned potential (a NEP) cooled 6 melts of about 100 atoms (starting temperature 1200 K) at 0.7 K/ps, under 0.3 GPa, and another, PET-MAD, annealed them. r²SCAN+rVV10 then relaxed each glass's atoms and volume at 0 K. The melts were cooled under a load, which was chosen to bring six trial glasses near their measured densities. So fast a quench leaves more disorder than a real glass has, and the composition may really crystallise or unmix. VASP then calculated the cells in r²SCAN+rVV10 at one k-point, without spin. A cell counts as relaxed if no force is over 0.15 eV/Å. A learned potential proposes how the ions follow a strain or a field, and directions in which it slides are pinned. That can leave one cell's modulus a fifth too high. The moduli are Voigt's averages, an upper bound. Neighbours are counted within 0.4 Å of the sum of their covalent radii but not across four-membered rings, and their means are over the atoms. The mean bond length averages each kind of bond's median. The formation energy is from the elements' crystals and molecules, whose runs had their own cutoff and k-meshes, with no correction. The electrons' responses are plain r²SCAN's. The spectrum is of independent electrons on a finer mesh, with the empty bands raised by HSE06's shift. Tauc's line is fitted where α is 100,000 to 400,000 per cm. The index is at 1550 nm, from that spectrum alone. The index leaves out the defects' absorption, below the Tauc gap or under 0.25 eV in r²SCAN. A nearly gapless cell's index can be a fifth from the others'.", "check_against_measurements": {"summary": "Against measurements on chalcogenide films and glasses, this method's mean error, and its root-mean-square error in a change, were: density 3% low and 4% (32 cases, and 1 with no value); Young's modulus 14% low and 20% (32 cases); index 7% high and 11% (18 cases); dielectric constant κ 4% high and 24% (8 cases, and 2 with no value); Tauc gap 22% low and 29% (27 cases). Over amorphous materials of all sorts, they were 1% high and 2% for 50 bond lengths, and 1% high and 13% for 53 coordination numbers. Between like materials the Tauc gap did no better than predicting no change. There were too few cases to judge dielectric constant κ. No formation energy or thermal conductivity was compared.", "properties": {"density": {"bar": "met", "least_change_taken_as_resolved": "10%"}, "Young's modulus": {"bar": "missed, with an error in a change of 20%, against a bar of 13% and 44% for predicting no change", "least_change_taken_as_resolved": "22%"}, "refractive index": {"bar": "missed, with an error in a change of 11%, against a bar of 3.5% and 22% for predicting no change", "least_change_taken_as_resolved": "13%"}, "mean bond length": {"bar": "missed, with an error in a change of 2.7% among films, against a bar of 2% and 22% for predicting no change", "least_change_taken_as_resolved": "4%"}, "mean coordination number": {"bar": "missed, with an error in a change of 13% (15% among films), against a bar of 10% and 69% for predicting no change", "least_change_taken_as_resolved": "17%"}}, "failed": {"Tauc gap, between like materials": "an error in a change of 29%, against a bar of 9% and 24% for predicting no change"}}, "remarks": ["Tauc's line is fitted to the cells' mean r²SCAN spectrum of independent electrons, raised by that much, where α is 100,000 to 400,000 cm⁻¹."], "density_g_per_cm3": {"mean": 5.274, "standard_error": 0.038, "cells": 6}, "youngs_modulus_gpa": {"mean": 27.575, "standard_error": 0.866, "cells": 6}, "refractive_index": {"mean": 3.459, "standard_error": 0.027, "cells": 4}, "static_dielectric_constant": {"mean": 19.983, "standard_error": 0.849, "cells": 3}, "tauc_gap_ev": {"mean": 0.87, "standard_error": 0.042, "cells": 4}, "mean_coordination": {"mean": 3.02, "standard_error": 0.021, "cells": 6}, "mean_bond_length_angstrom": {"mean": 2.637, "standard_error": 0.005, "cells": 6}, "formation_energy_ev_per_atom": {"mean": -0.209, "standard_error": 0.003, "cells": 6}, "reuss_lower_bound_on_youngs_modulus_gpa": 25.89, "neighbours": {"Ge": {"Ge": {"number": 0.36, "median_distance_angstrom": 2.549}, "In": {"number": 0.02, "median_distance_angstrom": 2.735}, "Se": {"number": 1.7, "median_distance_angstrom": 2.412}, "Te": {"number": 1.493, "median_distance_angstrom": 2.66}}, "In": {"Ge": {"number": 0.036, "median_distance_angstrom": 2.735}, "Se": {"number": 2.536, "median_distance_angstrom": 2.694}, "Te": {"number": 1.869, "median_distance_angstrom": 2.879}}, "Se": {"Ge": {"number": 1.328, "median_distance_angstrom": 2.412}, "In": {"number": 1.109, "median_distance_angstrom": 2.694}}, "Te": {"Ge": {"number": 1.287, "median_distance_angstrom": 2.66}, "In": {"number": 0.902, "median_distance_angstrom": 2.879}, "Te": {"number": 0.287, "median_distance_angstrom": 2.811}}}, "spectrum": {"note": "Near and below the gap it includes the defect states that so fast a quench leaves.", "photon_energy_ev": [0.4, 0.9, 1.4, 1.9, 2.4, 2.9, 3.4, 3.9], "epsilon_2": [0.0, 1.008, 3.247, 6.31, 8.17, 9.975, 11.065, 11.496]}, "notes_on_the_results": {"remarks": ["Cell 2 gave no ions' response. The learned potential, which proposes the ions' moves, kept sliding into other minima.", "HSE06's highest filled and lowest empty levels at Γ, which may be a defect's, lie 0.96, 0.77, 0.88, 0.87 eV apart in the cells. It puts the six levels on each side of the gap 0.37 eV further apart, on average, than r²SCAN does.", "The cells' own indices are 3.517, 3.390, 3.452, 3.477, and those cells' mean density is 5.235 g/cm³."]}, "run_times": ["melt and quench on a learned NEP in LAMMPS, and an anneal on PET-MAD-S 1.6, 6 runs (100 atoms): 721 to 1,173 s each on 4 vCPUs (AMD EPYC, Intel Xeon).", "r²SCAN+rVV10 relaxation in VASP, 6 runs (100 atoms): 494 to 1,760 s each on 16 vCPUs (AMD EPYC, Intel Xeon).", "r²SCAN response to a field in VASP, 4 runs (100 atoms): 1,304 to 3,728 s each on 16 vCPUs (AMD EPYC, Intel Xeon).", "r²SCAN+rVV10 force constants in VASP, 3 runs (100 atoms): 373 to 969 s each on 16 vCPUs (AMD EPYC, Intel Xeon).", "r²SCAN+rVV10 elastic constants in VASP, 6 runs (100 atoms): 627 to 1,784 s each on 16 vCPUs (AMD EPYC, Intel Xeon).", "HSE06 levels in VASP, 4 runs (100 atoms): 212 to 301 s each on 16 vCPUs (AMD EPYC).", "r²SCAN optical spectrum in VASP, 4 runs (100 atoms): 442 to 633 s each on 16 vCPUs (AMD EPYC, Intel Xeon).", "r²SCAN+rVV10 force constants in VASP, with no result: 342 s on 16 vCPUs (AMD EPYC)."]}